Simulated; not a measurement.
{"formula": "Sr4Ga3Sn", "space_group": "Pmm2", "property": "magnetic ground state among collinear orders", "method": {"name": "r²SCAN", "program": "dft", "known_error": "On metals with no moment on V to Ni or in an f shell in our tests, it told rightly whether a magnet has a net moment or is an antiferromagnet in 4 of 7, gave moments to 7 of 18 that have no magnetic order, and made weak magnets' moments several times too large. Its competing phases and elements may have used any of our builds. Put on one zero, their energies agreed within 0.13 meV per atom in nine of ten, but about one magnetic run in fifty ended in another state."}, "notes": ["The moments are spins alone, and a site's is that within a sphere whose radius is about 0.4 of its atom's shortest bond.", "A label such as Sr2 counts that element's sites, in the structure's order.", "The values with spin–orbit coupling rest on a further run, with no atom moved and the spins started along c. All the others leave it out.", "This is the lowest state found from two collinear starts."], "caution": "Some of these results are doubtful; see the notes after them.", "values": {"magnetic_order": "ferromagnetic", "kind_of_order_is_decided_in_this_method": false, "net_moment_μB_per_formula_unit": 0.54, "magnetisation_T": 0.024, "site_moments_μB": {"Sr2": 0.03, "Sr4": 0.03, "Ga1": 0.03}, "spin_polarisation_at_fermi_level_percent": -4, "with_spin_orbit": {"net_spin_moment_μB_per_formula_unit": 0.52}, "without_it_on_the_same_k_points": {"net_spin_moment_μB_per_formula_unit": 0.53}}, "structure": {"cell": {"a": 4.456, "b": 4.86, "c": 11.884}, "sites": [["Sr", "1a", 0, 0, 0], ["Sr", "1b", 0, 0.5, 0.4971], ["Sr", "1c", 0.5, 0, 0.7137], ["Sr", "1d", 0.5, 0.5, 0.2215], ["Ga", "1a", 0, 0, 0.3023], ["Ga", "1b", 0, 0.5, 0.7836], ["Ga", "1c", 0.5, 0, 0.4147], ["Sn", "1d", 0.5, 0.5, 0.9262]], "relaxed_in": "r²SCAN", "starting_structure": "a calculated one from the Alexandria database"}, "ground_state": {"method": "r²SCAN", "program": "dft", "energy_above_hull_meV_per_atom": 60}, "notes_on_the_results": {"notes": ["The polarisation is averaged over about 0.1 eV, and is negative since it favours the minority spin.", "The magnetic order is undecided, since no order with opposed spins was tried. The values are for parallel spins. DFT often gives a metal weak moments that the real one lacks, so this one's may not be real."]}}